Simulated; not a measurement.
{"formula": "YAu3", "space_group": "Pmmn", "property": "relaxed structure and ground state", "method": {"name": "PBE+D3", "program": "dft", "in_general": "The crystal is relaxed with density functional theory in a plane-wave PAW code, using PBE+D3, with spin. That is PBE, a GGA functional, with the D3(BJ) correction for dispersion forces. DFT starts from a learned potential's guess (PET-MAD or PET-OMat) where that lies near the starting structure, and from the starting structure too where the guess goes far. A few collinear magnetic orders are tried wherever a moment survives, and the relaxation keeps the starting symmetry unless such an order lowers it. All this is at 0 K, for perfectly ordered crystals, without zero-point energy, spin–orbit coupling or a Hubbard U."}, "structure": {"origin_choice": 2, "cell": {"a": 4.98, "b": 6.086, "c": 5.111}, "sites": [["Y", "2a", 0.25, 0.25, 0.157], ["Au", "2b", 0.25, 0.75, 0.1688], ["Au", "4e", 0.25, 0.5054, 0.6621]], "relaxed_in": "PBE+D3", "starting_structure": "a calculated one from the Materials Project", "before_relaxation": {"space_group": "Pmmn", "origin_choice": 2, "cell": {"a": 5, "b": 6.228, "c": 5.103}, "sites": [["Y", "2a", 0.25, 0.25, 0.1555], ["Au", "2b", 0.25, 0.75, 0.1691], ["Au", "4e", 0.25, 0.5077, 0.6614]]}}, "values": {"volume_Å3_per_atom": 19.36, "density_g_per_cm3": 14.57, "formation_energy_eV_per_atom": -0.733, "band_gap_eV": 0.0, "magnetic_order": "none"}, "notes_on_the_results": {"notes": ["Relaxed YAu₃: space group Pmmn, 8 atoms in the primitive cell, 19.36 Å³ per atom, 14.57 g/cm³", "Neighbours: Y has 12 Au at 2.97 to 3.04 Å [anticuboctahedron]. Au1 has 8 Au (2 at 2.93, 2 at 2.99 and 4 at 3.06 Å) and 4 Y (2 at 3.00 and 2 at 3.04 Å) [anticuboctahedron]. Au2 has 8 Au at 2.93 to 3.11 Å and 4 Y (1 at 2.97, 1 at 3.01 and 2 at 3.04 Å) [anticuboctahedron].", "Formation energy: −0.733 eV per atom, from hcp Y (space group P6_3/mmc) and fcc Au (space group Fm-3m).", "Magnetism: no moments. No lower state came from starting with parallel spins.", "Band gap (PBE+D3): none, so it is a metal. The density of states at the Fermi level, averaged over about 0.1 eV, is 0.34 per eV per atom."]}, "run_times": {"this_calculation": ["PBE+D3 single point, 5 runs (8 atoms): from 4 s (200 k-points, light settings) to 16 s (200 k-points, spin-polarised, light settings) on 4 vCPUs (AMD EPYC), summing to 42 s.", "PBE+D3 relaxation (8 atoms, 240 k-points, 6 steps): 41 s on 4 vCPUs (AMD EPYC).", "PBE+D3 relaxation (8 atoms, 588 k-points, 5 steps): 10 s on 16 vCPUs (AMD EPYC).", "PBE+D3 single point with band energies (8 atoms, 300 k-points, bands at 255 k-points): 44 s on 4 vCPUs (AMD EPYC).", "s-dftd3, D3 dispersion energies at several volumes (8 atoms): 2 s on 4 vCPUs (Intel Xeon).", "Together these used 11 vCPU-minutes."]}}